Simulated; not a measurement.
{"material": "amorphous Ta₂Zr₂O₉ on Ge₇Sn", "family": "amorphous insulators on silicon, germanium and other cubic channels", "design": {"channel": "Ge7Sn", "host": "Ta", "guest": "Zr", "share": 0.5, "nitrogen": 0}, "what": "one cell of amorphous Ta₂Zr₂O₉", "formula": "Ta16Zr16O72", "method": "Quenched from the melt with the learned potential PET-MAD, which also gave the vibrations, and relaxed with its cell in r²SCAN (our DFT code). The gap with vibrations is from one snapshot, so its difference from the gap at rest is noisy. A gap is at Γ. It passes over one filled level for every 20 anions, and up to as many empty ones that are spread over fewer than ten atoms. The optical permittivity is from r²SCAN in VASP.", "check_against_measurements": {"summary": "This method failed its check, against internal photoemission from one group on 12 channels and photoemission from seven groups on silicon. Between channels, a change in the insulator's conduction edge over the channel's valence edge was 0.68 eV off (root mean square), where 0.5 was allowed and predicting no change gives 0.70. A change of insulator was 0.69 eV off for electrons, against 0.64, and 0.87 for holes, against 0.92. Without silica, both were about twice as far off as predicting no change. Against internal photoemission, the conduction edges of insulators other than silica lay 0.5 eV too low on silicon, on average, and 0.5 eV too high on germanium. Barriers for holes were 0.7 eV too high on average, and Al₂O₃'s and HfO₂'s on silicon 0.9 to 2.3 eV too high. Nine of the alloy channels weren't compared, SiGe among them. The channel's gap, which the barrier for electrons subtracts, is unchecked, as are the density, the permittivity and the bonds.", "properties": {}}, "caveats": ["By our own rule, a cell is partly crystallised if its cations' strongest Bragg peak is over half a perfect crystal's. Glassy ones have 0.15 to 0.4 of it, and some lie between.", "The hybrid's gaps of these glasses can miss those of real films by about 2 eV either way. Silica's is 9.9 eV against a measured 8.9 (Afanas'ev and Stesmans, 2000)."], "quench_ps": 14.4, "partly_crystallised": false, "density_g_cm3": 6.175, "optical_permittivity_zz": 4.126, "gap_ev": {"r2scan": 4.188, "hse06": 5.261, "dielectric_dependent_pbe0": 5.958, "dielectric_dependent_pbe0_with_vibrations": 5.591}, "cations": {"Ta": {"anions_around": 5.375, "median_bond_angstrom": 1.951}, "Zr": {"anions_around": 6.125, "median_bond_angstrom": 2.119}}, "largest_force_left_ev_angstrom": 0.044, "structure_from_learned_potential": {"lattice_angstrom": [[11.422, 0.0, 0.0], [0.0, 11.422, 0.0], [0.0, 0.0, 11.422]], "sites_fractional": [["O", 0.4274, 0.3674, 0.1486], ["O", 0.8324, 0.1582, 0.3963], ["O", 0.572, 0.509, 0.4053], ["O", 0.0389, 0.1531, 0.9856], ["O", 0.6141, 0.3768, 0.9586], ["O", 0.4132, 0.2925, 0.8237], ["O", 0.337, 0.2802, 0.3508], ["O", 0.3322, 0.5999, 0.6179], ["Zr", 0.1857, 0.8195, 0.8484], ["O", 0.2262, 0.2939, 0.5625], ["Zr", 0.2898, 0.2143, 0.7298], ["O", 0.7793, 0.9552, 0.0291], ["O", 0.1763, 0.3664, 0.9752], ["Zr", 0.3918, 0.0108, 0.9572], ["Zr", 0.9259, 0.8572, 0.9752], ["O", 0.719, 0.8305, 0.4795], ["Ta", 0.2024, 0.4884, 0.8756], ["O", 0.2297, 0.4118, 0.7338], ["O", 0.7742, 0.5098, 0.887], ["O", 0.0957, 0.9335, 0.9477], ["Ta", 0.9641, 0.2584, 0.3976], ["Ta", 0.3627, 0.7628, 0.585], ["Zr", 0.3799, 0.6675, 0.0151], ["O", 0.9573, 0.284, 0.5587], ["O", 0.7911, 0.6118, 0.4445], ["O", 0.2357, 0.8061, 0.2559], ["Ta", 0.6515, 0.9123, 0.1442], ["O", 0.9732, 0.251, 0.2216], ["O", 0.5128, 0.0284, 0.7992], ["O", 0.7993, 0.7395, 0.7078], ["Ta", 0.0692, 0.2752, 0.0846], ["O", 0.1752, 0.0308, 0.5144], ["O", 0.9293, 0.9729, 0.5757], ["O", 0.8145, 0.7253, 0.941], ["O", 0.0166, 0.7448, 0.8525], ["O", 0.6655, 0.3513, 0.6935], ["Ta", 0.2705, 0.1628, 0.4543], ["O", 0.2777, 0.5019, 0.391], ["O", 0.3736, 0.4936, 0.9367], ["Ta", 0.459, 0.3464, 0.9723], ["O", 0.5603, 0.2064, 0.2568], ["O", 0.3223, 0.8256, 0.7293], ["O", 0.8511, 0.5783, 0.1439], ["Zr", 0.263, 0.4361, 0.2279], ["Zr", 0.0516, 0.0653, 0.8313], ["Ta", 0.2669, 0.4649, 0.546], ["Ta", 0.9417, 0.5924, 0.4912], ["O", 0.2056, 0.7864, 0.516], ["O", 0.3757, 0.1308, 0.5973], ["O", 0.5446, 0.6787, 0.9786], ["Zr", 0.3774, 0.8769, 0.3316], ["O", 0.3913, 0.9208, 0.5099], ["Zr", 0.5941, 0.3998, 0.2625], ["Zr", 0.5152, 0.9833, 0.6284], ["O", 0.8965, 0.3203, 0.794], ["O", 0.3338, 0.0261, 0.1182], ["O", 0.1076, 0.9224, 0.7149], ["O", 0.315, 0.585, 0.1525], ["O", 0.9379, 0.376, 0.0427], ["O", 0.3507, 0.06, 0.3418], ["O", 0.2257, 0.6516, 0.9068], ["O", 0.9952, 0.8096, 0.1342], ["Zr", 0.6148, 0.6811, 0.4812], ["Ta", 0.9084, 0.4408, 0.1953], ["O", 0.604, 0.5305, 0.1582], ["O", 0.7616, 0.3658, 0.2305], ["O", 0.1022, 0.4987, 0.5565], ["O", 0.6985, 0.0145, 0.2646], ["O", 0.0922, 0.4455, 0.1899], ["Ta", 0.5853, 0.4173, 0.5557], ["O", 0.0448, 0.5107, 0.8271], ["O", 0.8891, 0.9883, 0.8412], ["O", 0.2209, 0.2541, 0.1609], ["O", 0.3309, 0.8386, 0.9669], ["O", 0.5997, 0.0664, 0.4936], ["O", 0.7171, 0.1858, 0.8833], ["O", 0.4466, 0.1851, 0.0195], ["Zr", 0.0293, 0.3743, 0.6857], ["O", 0.903, 0.5226, 0.6453], ["O", 0.2636, 0.0759, 0.8424], ["Ta", 0.0747, 0.7835, 0.2724], ["O", 0.4298, 0.3911, 0.5772], ["Zr", 0.3813, 0.1756, 0.1953], ["O", 0.1154, 0.1984, 0.39], ["O", 0.9424, 0.4274, 0.375], ["O", 0.5307, 0.7955, 0.6224], ["O", 0.031, 0.6453, 0.3478], ["O", 0.9662, 0.7476, 0.5529], ["Zr", 0.699, 0.6198, 0.0413], ["Ta", 0.7439, 0.3466, 0.836], ["Zr", 0.6951, 0.0196, 0.873], ["Ta", 0.0837, 0.9015, 0.546], ["O", 0.0328, 0.8986, 0.3745], ["Ta", 0.8066, 0.8675, 0.6091], ["O", 0.7065, 0.7635, 0.1545], ["O", 0.4492, 0.7272, 0.4204], ["O", 0.5675, 0.9667, 0.0044], ["O", 0.6131, 0.5692, 0.6137], ["O", 0.1055, 0.2132, 0.745], ["Ta", 0.669, 0.143, 0.3716], ["O", 0.6993, 0.9667, 0.6926], ["Zr", 0.8916, 0.6241, 0.805], ["O", 0.6449, 0.3029, 0.4428], ["O", 0.5039, 0.8752, 0.2187]]}, "structure_after_r2scan": {"lattice_angstrom": [[11.249, -0.039, -0.118], [-0.039, 11.456, -0.072], [-0.118, -0.072, 11.493]], "sites_fractional": [["O", 0.4286, 0.3704, 0.1533], ["O", 0.8338, 0.1519, 0.3882], ["O", 0.5659, 0.505, 0.41], ["O", 0.0363, 0.1536, 0.9816], ["O", 0.6196, 0.3785, 0.9674], ["O", 0.4135, 0.2947, 0.8301], ["O", 0.3376, 0.2787, 0.3522], ["O", 0.3359, 0.5999, 0.6146], ["Zr", 0.1878, 0.8201, 0.8456], ["O", 0.2251, 0.2921, 0.5621], ["Zr", 0.292, 0.216, 0.7287], ["O", 0.7803, 0.9533, 0.0297], ["O", 0.1704, 0.3713, 0.9748], ["Zr", 0.3916, 0.0148, 0.9584], ["Zr", 0.9288, 0.858, 0.975], ["O", 0.7171, 0.828, 0.4809], ["Ta", 0.2061, 0.4897, 0.8755], ["O", 0.2324, 0.4124, 0.7341], ["O", 0.7751, 0.5096, 0.8868], ["O", 0.0991, 0.9352, 0.9451], ["Ta", 0.9643, 0.2572, 0.393], ["Ta", 0.3589, 0.7629, 0.5821], ["Zr", 0.3829, 0.675, 0.0215], ["O", 0.9573, 0.283, 0.5537], ["O", 0.7873, 0.6089, 0.4415], ["O", 0.2343, 0.8066, 0.2592], ["Ta", 0.6502, 0.9069, 0.1405], ["O", 0.9749, 0.2517, 0.2183], ["O", 0.5126, 0.0308, 0.7984], ["O", 0.7965, 0.7402, 0.7097], ["Ta", 0.0655, 0.2771, 0.0799], ["O", 0.1747, 0.033, 0.5168], ["O", 0.9261, 0.9764, 0.5779], ["O", 0.8176, 0.7226, 0.9424], ["O", 0.0186, 0.7449, 0.8521], ["O", 0.6621, 0.3481, 0.7013], ["Ta", 0.2739, 0.1614, 0.4532], ["O", 0.2778, 0.4995, 0.3922], ["O", 0.3767, 0.4948, 0.9457], ["Ta", 0.4617, 0.3483, 0.9788], ["O", 0.56, 0.2098, 0.2583], ["O", 0.3232, 0.8282, 0.725], ["O", 0.8542, 0.5791, 0.1464], ["Zr", 0.2645, 0.4404, 0.2271], ["Zr", 0.0532, 0.0651, 0.8281], ["Ta", 0.2684, 0.4627, 0.5457], ["Ta", 0.9404, 0.5933, 0.4911], ["O", 0.1983, 0.7854, 0.5167], ["O", 0.3786, 0.1317, 0.5974], ["O", 0.5477, 0.6821, 0.9793], ["Zr", 0.3827, 0.8746, 0.3265], ["O", 0.3908, 0.9189, 0.5061], ["Zr", 0.5942, 0.4039, 0.2647], ["Zr", 0.5147, 0.9833, 0.6284], ["O", 0.8977, 0.3227, 0.7902], ["O", 0.3329, 0.0272, 0.1179], ["O", 0.1066, 0.9224, 0.714], ["O", 0.3132, 0.5886, 0.1538], ["O", 0.9279, 0.374, 0.0417], ["O", 0.3541, 0.0588, 0.3407], ["O", 0.233, 0.6533, 0.9035], ["O", 0.9965, 0.8093, 0.1335], ["Zr", 0.612, 0.678, 0.4847], ["Ta", 0.9093, 0.4414, 0.1963], ["O", 0.6055, 0.5344, 0.1621], ["O", 0.7623, 0.3664, 0.233], ["O", 0.1027, 0.4987, 0.5571], ["O", 0.6833, 0.0088, 0.2663], ["O", 0.0913, 0.4483, 0.1876], ["Ta", 0.588, 0.414, 0.5599], ["O", 0.0467, 0.5133, 0.8238], ["O", 0.8884, 0.9854, 0.84], ["O", 0.2204, 0.2582, 0.158], ["O", 0.3331, 0.842, 0.9642], ["O", 0.5989, 0.0655, 0.4938], ["O", 0.7207, 0.1852, 0.8884], ["O", 0.4471, 0.1877, 0.0237], ["Zr", 0.03, 0.3736, 0.6823], ["O", 0.9017, 0.5243, 0.6418], ["O", 0.2631, 0.0784, 0.84], ["Ta", 0.071, 0.784, 0.2751], ["O", 0.4306, 0.3872, 0.582], ["Zr", 0.3799, 0.1767, 0.1969], ["O", 0.1159, 0.1947, 0.3872], ["O", 0.9459, 0.4268, 0.3747], ["O", 0.5305, 0.7932, 0.6204], ["O", 0.0279, 0.6463, 0.3491], ["O", 0.96, 0.7503, 0.553], ["Zr", 0.7022, 0.6171, 0.0413], ["Ta", 0.7467, 0.3444, 0.8416], ["Zr", 0.6952, 0.0192, 0.8734], ["Ta", 0.0805, 0.9053, 0.5453], ["O", 0.0268, 0.8997, 0.3749], ["Ta", 0.806, 0.8661, 0.6113], ["O", 0.7138, 0.7628, 0.1538], ["O", 0.4462, 0.7255, 0.4173], ["O", 0.5667, 0.9668, 0.002], ["O", 0.6175, 0.566, 0.6159], ["O", 0.106, 0.214, 0.744], ["Ta", 0.6666, 0.1422, 0.373], ["O", 0.6974, 0.9664, 0.6926], ["Zr", 0.891, 0.6243, 0.8046], ["O", 0.651, 0.3019, 0.4473], ["O", 0.4968, 0.8555, 0.2009]]}, "run_times": ["r²SCAN and HSE06 on the channel's crystal in our DFT code (8 atoms): 55 s on 16 vCPUs (Intel Xeon).", "melt, quench and vibrations of the glass with PET-MAD, 6 runs (104 atoms): 978 to 2,252 s each on 4 vCPUs (AMD EPYC, Intel Xeon).", "r²SCAN relaxation of the glass in our DFT code, 6 runs (104 atoms): 138 to 628 s each on 16 vCPUs (AMD EPYC, Intel Xeon).", "levels of the glass in our DFT code, once with HSE06 and twice with dielectric-dependent PBE0, 6 runs (104 atoms): 210 to 450 s each on 16 vCPUs (AMD EPYC).", "melt and quench of the insulator on the channel with PET-MAD, 10 runs (234 atoms): 643 to 1,625 s each on 16 vCPUs (AMD EPYC, Intel Xeon).", "r²SCAN relaxation of the stack in our DFT code, 10 runs (234 atoms): 294 to 571 s each on 16 vCPUs (AMD EPYC, Intel Xeon)."]}